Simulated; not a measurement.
{"formula": "Sr3Au2Ge2", "space_group": "C2/m", "property": "Mössbauer parameters", "of": {"nucleus": "197Au"}, "method": {"name": "r²SCAN", "program": "dft", "known_error": "Those of linear gold(I) were 11 to 38% too small, and those of square-planar gold(III) up to 1.9 mm/s off, most of all where the measured one is near zero."}, "notes": ["Spin–orbit coupling is left out, which can move the gradients at and beside Au. In our tests it moved some heavy elements' by next to nothing, and Bi's in Bi₂Se₃ by over half.", "The line was fitted to shifts from −1.47 to +2.45 mm/s, so one outside that range may be further off."], "structure": {"cell": {"a": 11.362, "b": 4.689, "c": 7.79, "beta": 109.88}, "sites": [["Sr", "2a", 0, 0, 0], ["Sr", "4i", 0.1781, 0, 0.6437], ["Au", "4i", 0.3196, 0, 0.0805], ["Ge", "4i", 0.4676, 0, 0.6417]], "relaxed_in": "r²SCAN", "starting_structure": "a calculated one from the Alexandria database"}, "values": {"sites": {"Au": {"isomer_shift_mm_per_s": null, "quadrupole_splitting_mm_per_s": 5.02, "Vzz_1e21_V_per_m2": 45.5, "asymmetry": 0.5, "Vzz_axis": "at 86° to its shortest bond (to Ge)"}}}, "ground_state": {"method": "r²SCAN", "program": "dft", "energy_above_hull_meV_per_atom": 30, "magnetic_order": "none"}, "notes_on_the_results": {"notes": ["The parameters are for atoms at rest. Velocities are for the γ ray of 77.3 keV. The splitting has the sign of eQVzz, for the ground level's tabulated quadrupole moment Q of +547 mb (Stone, IAEA, INDC(NDS)-0833, 2021).", "At Au the isomer shift comes out as +5.19 mm/s.", "By Löwdin's projections in the DFT code, Au's d orbitals hold 9.68 electrons, and dxy + dx²−y² − (dxz + dyz)/2 − dz² is −0.02, with z along the axis of Vzz. These counts move charge from anions to cations, so they compare only between sites with like neighbours, and to about 0.03 electron. A positive imbalance makes Vzz more positive, but uneven p orbitals, which aren't counted, often outweigh it.", "The isomer shift is against a source in Pt, from the density at the nucleus by a straight line that is fitted to the measured shifts of 12 sites. It misses those by nearly a fifth of their range, so the shift isn't given as a value."]}, "run_times": {"this_property": ["r²SCAN single point with electric field gradients (7 atoms, 2,304 k-points): 40 s on 16 vCPUs (Intel Xeon).", "r²SCAN single point with electric field gradients on a coarser k-mesh as a check (7 atoms, 972 k-points): 2.0 min on 4 vCPUs (Intel Xeon).", "r²SCAN single point (7 atoms, 480 k-points): 13 s on 16 vCPUs (AMD EPYC).", "Together these used 22 vCPU-minutes."]}}